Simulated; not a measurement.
{"formula": "LiZnVF6", "space_group": "P321", "property": "effective masses", "method": {"name": "r²SCAN+U without spin–orbit coupling or phonons, as the bare bands' conductivity masses, averaged over each edge's carriers at 300 K", "program": "The DFT code and BoltzTraP2 26.3.1"}, "notes": ["A carrier's mass is the harmonic mean over directions.", "The distance to the next band is the least at one k-point, among the states within 0.1 eV of the edge.", "A density-of-states mass is that of one band with both spins which would hold as many carriers.", "The moments are held in their order, which a real crystal may have lost at 300 K. Another order, even of nearly the same energy, can halve or double a heavy mass.", "Values are capped at 50 mₑ. A heavier mass is only rough, and the interpolation's noise can make it far too light.", "These masses can depend strongly on the U, and with the same U two codes differed by a quarter in one of our tests. Real carriers in such a crystal may hop as small polarons, which are left out.", "Coordinates of k are in the reciprocal axes of the conventional cell.", "The remaining notes are on the crystal's structure and ground state.", "In our tests on five chlorides and bromides, the gap in r²SCAN with a U was up to 1.5 eV too narrow. We have tested no fluoride, whose gap may be several eV too narrow.", "r²SCAN+U can choose the wrong magnetic order, or give one to a crystal that really has none."], "caution": "Some of these results are doubtful; see the notes after them.", "structure": {"cell": {"a": 8.582, "c": 4.514}, "sites": [["Li", "1a", 0, 0, 0], ["Li", "2d", "1/3", "2/3", 0.4905], ["Zn", "3e", 0.3528, 0, 0], ["V", "3f", 0.6838, 0, 0.5], ["F", "6g", 0.1083, 0.5722, 0.7332], ["F", "6g", 0.1118, 0.2234, 0.7602], ["F", "6g", 0.2147, 0.4396, 0.2652]], "relaxed_in": "r²SCAN+U (U = 1 eV on V)", "starting_structure": "a guess, made by putting other elements into another crystal's structure, and relaxing or resizing it with learned potentials"}, "values": {"electron_mass_mₑ": "over 50", "electron_masses_by_direction_mₑ": {"in the ab plane": "over 50", "along c": 42}, "electron_density_of_states_mass_mₑ": 28, "effective_density_of_conduction_states_at_300_K_per_cm3": 3.6e+21, "conduction_bottom_at": "M", "distance_to_the_next_conduction_band_of_its_spin_eV": 0.0, "distance_to_the_conduction_bottom_of_the_other_spin_eV": 1.26, "hole_mass_mₑ": "over 50", "hole_masses_by_direction_mₑ": {"in the ab plane": "over 50", "along c": "over 50"}, "hole_density_of_states_mass_mₑ": 26, "effective_density_of_valence_states_at_300_K_per_cm3": 3.4e+21, "valence_top_at": "near k = (0, 0.32, 0.19)", "distance_to_the_next_valence_band_of_its_spin_eV": 0.0, "distance_to_the_valence_top_of_the_other_spin_eV": 2.5}, "ground_state": {"method": "r²SCAN+U", "program": "dft", "energy_above_hull_meV_per_atom": 0, "magnetic_order": "ferromagnetic", "kind_of_order_is_decided_in_this_method": false}, "notes_on_the_results": {"notes": ["The conduction band comes within 0.02 eV of its bottom at a point near k = (0, 0.15, 0.07) too.", "Electrons, whose edge lies at M: 1100 mₑ in the ab plane and 41.8 along c, with a harmonic mean of 120. Their band comes within 0.02 eV of that edge at a point near k = (0, 0.15, 0.07), where the gap counts as direct. Their density-of-states mass, that of one band with both spins which would hold as many carriers as all their valleys do, is 27.6 mₑ. Two bands of one spin meet at the edge, to within 5 meV. The other spin's edge lies about 1.26 eV higher.", "The valence band comes within 0.02 eV of its top at a point near k = (0, 0.15, 0.07) too.", "Holes, whose edge lies at a point near k = (0, 0.32, 0.19): 130 mₑ in the ab plane and 97 along c, with a harmonic mean of 120. Their band comes within 0.02 eV of that edge at a point near k = (0, 0.15, 0.07), where the gap counts as direct. Their density-of-states mass, that of one band with both spins which would hold as many carriers as all their valleys do, is 26.3 mₑ. At the edge's own wavevector, the next band of its spin lies 0.04 eV lower. Among the states within 0.1 eV of the edge, that vertical distance falls to zero. The other spin's edge lies about 2.50 eV lower.", "HSE06 puts the conduction bottom at Γ, so the electrons' masses may differ from these.", "HSE06 puts the valence top at Γ, so the holes' masses may differ from these.", "The gap of these bands, 1.86 eV, is well under HSE06's, 3.69, but HSE06 can overstate the gaps of such compounds, so either may be the nearer.", "A check of the slopes at some points suggests that the interpolation makes the holes about 11% too heavy.", "The remaining notes are on the crystal's structure and ground state.", "The magnetic order is undecided, since the lowest states are too close to rank with confidence."], "on_the_method": {"known_error": "We have no test on magnets or on bands as narrow as its electrons' and holes', whose masses depend strongly on the functional and the U, and whose real carriers often hop as small polarons."}}, "run_times": {"this_property": ["r²SCAN+U single point with band energies, 5 runs (27 atoms, 288 k-points, spin-polarised): from 35 s (bands at 2 k-points) to 7.0 min (bands at 320 k-points) on 16 vCPUs (Intel Xeon), summing to 13 min.", "BoltzTraP2, band interpolation and Boltzmann transport (27 atoms, 9 bands, 31 irreducible k-points): 5 s on 4 vCPUs (Intel Xeon).", "Together these used 3.5 vCPU-hours."]}}